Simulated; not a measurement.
{"formula": "KAg3TiS4", "space_group": "P-43m", "property": "effective masses", "method": {"name": "r²SCAN+rVV10 without spin–orbit coupling or phonons, as the bare bands' conductivity masses, averaged over each edge's carriers at 300 K", "program": "The DFT code and BoltzTraP2 26.3.1", "known_error": "In our tests against HSE06 with spin–orbit coupling, r²SCAN's mean masses were 8% off for the electrons of 12 semiconductors and 13% off for the holes of nine, which were mostly too light."}, "notes": ["The distance to the next band is the least at one k-point, among the states within 0.1 eV of the edge.", "Spin–orbit coupling splits a degenerate valence top, and in our tests on nine cubic crystals made the holes' density-of-states mass 1.8 times lighter.", "The remaining notes are on the crystal's structure and ground state.", "r²SCAN+rVV10 puts Cu's and Ag's filled d levels too high, so such a compound's gap is typically 0.6 to 1.1 eV too narrow, and can close."], "structure": {"cell": {"a": 6.118}, "sites": [["K", "1a", 0, 0, 0], ["Ag", "3c", 0, 0.5, 0.5], ["Ti", "1b", 0.5, 0.5, 0.5], ["S", "4e", 0.2837, 0.2837, 0.2837]], "relaxed_in": "r²SCAN+rVV10", "starting_structure": "a calculated one, made by putting other elements into a structure from the Materials Project or the Crystallography Open Database and relaxing it with the learned potential PET-OMat"}, "values": {"electron_mass_mₑ": 0.77, "electron_density_of_states_mass_mₑ": 0.7, "effective_density_of_conduction_states_at_300_K_per_cm3": 1.5e+19, "conduction_bottom_at": "Γ", "distance_to_the_next_conduction_band_eV": 0.24, "hole_mass_mₑ": 0.82, "hole_density_of_states_mass_mₑ": 2.0, "effective_density_of_valence_states_at_300_K_per_cm3": 7.3e+19, "valence_top_at": "R", "distance_to_the_next_valence_band_eV": 0.0}, "ground_state": {"method": "r²SCAN+rVV10", "program": "dft", "energy_above_hull_meV_per_atom": 9, "magnetic_order": "none"}, "notes_on_the_results": {"notes": ["Three bands meet at the valence top, to within 5 meV."]}, "run_times": {"this_property": ["r²SCAN+rVV10 single point with band energies, 2 runs (9 atoms, 54 k-points): 18 s (bands at 19 k-points) and 35 s (bands at 60 k-points) on 4 vCPUs (Intel Xeon).", "r²SCAN+rVV10 single point with band energies, 4 runs (9 atoms, 54 k-points): from 6 s (bands at 99 k-points) to 19 s (bands at 320 k-points) on 16 vCPUs, summing to 54 s.", "BoltzTraP2, band interpolation and Boltzmann transport (9 atoms, 6 bands, 269 irreducible k-points): 6 s on 4 vCPUs (Intel Xeon).", "Together these used 18 vCPU-minutes."]}}